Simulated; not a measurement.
{"formula": "Tl3CrS3", "space_group": "P2_1/m", "property": "magnetic ground state among collinear orders", "method": {"name": "r²SCAN+rVV10", "program": "dft", "known_error": "On insulators without a U in our tests, it told rightly whether a magnet has a net moment or is an antiferromagnet in 124 of 135, missed measured ordered moments by 0.4 μB on average, and gave an order to 9 of 22 that really have none. Its competing phases and elements may have used any of our builds. Put on one zero, their energies agreed within 0.13 meV per atom in nine of ten, but about one magnetic run in fifty ended in another state."}, "notes": ["The moments are spins alone, and a site's is that within a sphere whose radius is about 0.4 of its atom's shortest bond.", "A label such as S1 counts that element's sites, in the structure's order.", "The values with spin–orbit coupling rest on a further run, with no atom moved and the spins started along c. All the others leave it out.", "Without a U, the gap in r²SCAN+rVV10 of a compound with moments on an open d shell can be several times too narrow."], "caution": "Some of these results are doubtful; see the notes after them.", "values": {"magnetic_order": "antiferromagnetic", "kind_of_order_is_decided_in_this_method": false, "net_moment_μB_per_formula_unit": 0.0, "site_moments_μB": {"Cr": [2.79, -2.79], "S1": [0.04, -0.04], "S2": [0.08, -0.08]}, "with_spin_orbit": {"sizes_of_spin_moments_μB": {"Cr": 2.79}}, "without_it_on_the_same_k_points": {"sizes_of_spin_moments_μB": {"Cr": 2.79}}, "list_of_orders": [{"order": "the ground state's order (spins opposed in none of the Cr–Cr pairs at 3.59 Å, all at 7.07 Å and none at 8.88 Å)", "energy_meV_per_magnetic_atom": -0.7}, {"order": "spins opposed in none of the Cr–Cr pairs at 3.59 Å, all at 7.07 Å and all at 8.88 Å", "energy_meV_per_magnetic_atom": -0.6}, {"order": "spins opposed in none of the Cr–Cr pairs at 3.59 Å, none at 7.07 Å and all at 8.88 Å", "energy_meV_per_magnetic_atom": -0.5}, {"order": "parallel spins", "energy_meV_per_magnetic_atom": 0}, {"order": "spins opposed in all of the Cr–Cr pairs at 3.59 Å, none at 7.07 Å and none at 8.88 Å", "energy_meV_per_magnetic_atom": 24}]}, "measured": ["Measured on Tl3CrS3 (phase not stated): saturation moment per atom 0.327 μB (powder, 3 K)."], "structure": {"cell": {"a": 8.212, "b": 3.708, "c": 11.001, "beta": 91.56}, "sites": [["Tl", "2e", 0.1116, 0.25, 0.3526], ["Tl", "2e", 0.1429, 0.25, 0.8696], ["Tl", "2e", 0.6587, 0.25, 0.8798], ["Cr", "2e", 0.6092, 0.25, 0.3882], ["S", "2e", 0.1902, 0.25, 0.6057], ["S", "2e", 0.5849, 0.25, 0.6051], ["S", "2e", 0.5973, 0.25, 0.1643]], "relaxed_in": "r²SCAN+rVV10", "starting_structure": "a calculated one from the Alexandria database"}, "ground_state": {"method": "r²SCAN+rVV10", "program": "dft", "energy_above_hull_meV_per_atom": 10}, "notes_on_the_results": {"notes": ["By their coarse meshes of k-points, the list's energies can be several meV off.", "The magnetic order is undecided, since the lowest states are too close to rank with confidence. One of them has a net moment of 3.0 μB per formula unit, and the values are for another. Spins are parallel out to 6.36 Å, and opposed in all of the Cr–Cr pairs at 7.06 Å and in none at 7.42 Å. The spins form (100) layers 1.8 to 6.4 Å apart, two up and two down.", "This is the lowest state found from 11 collinear starts. The list's distances and energies, per Cr, are from rougher runs with fewer k-points, on the structure relaxed from parallel spins. With the two compared states relaxed and with the full k-points, this state lies 0.8 meV per Cr below parallel spins. The gap depends on the order: in r²SCAN+rVV10 and on the same k-points, another state, with a net moment of 3.0 μB per formula unit, has a gap that is 0.06 eV narrower. The list leaves out further states, from +18.1 up."]}}